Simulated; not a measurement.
{"material": "amorphous SiO₂/largely crystalline HfO₂ with an oxide layer of 75% Th and 25% Sr", "family": "dipole layers between amorphous silica and largely crystalline hafnia", "design": {"dopant": "Sr", "codopant": "Th", "share": 75}, "added_cations_1e14_per_cm2": {"Sr": 1.81, "Th": 5.44}, "method": "Learned potentials made this structure. NEP89 quenched the two films, and PET-MAD relaxed them, and then, with every mass set to 25 u, melted the middle of the stack at 5000 K, held it at 3200 K for 4.5 ps, cooled it to 1400 K in 9 ps and then to 100 K, and relaxed it. r²SCAN at 500 eV (PAW, Γ point, dipole correction) then relaxed it for up to 12 steps, towards 0.12 eV/Å. Atoms tagged 0 stayed where the potentials put them, and those tagged 2 moved as one body. The undoped stacks' and crystalline oxides' values were calculated beforehand in the DFT code, with the same PAW files. A threshold shift is the vacuum step of a blank, which is the same stack with a layer of HfO₂, less this stack's.", "check_against_measurements": "This method missed its check: for six elements, differences between mean shifts were 0.32 V off, where 0.25 was allowed and predicting no change gives 0.44. That supports a large change's direction, and not its size. The other quantities are unchecked. Measured with Sr alone, in other stacks: the most negative of five caps of unknown dose (Kirsch et al., Applied Physics Letters, 2008), whose shifts were 0.25 to 0.6 V in size (Sivasubramani et al., VLSI Symposium 2007). No measured shift was compared for Th.", "limits": "There is no silicon channel, gate metal or fixed charge, and the layer was put at the interface by hand. The potentials have no explicit long-range electrostatics. PET-MAD's energies favour large dipoles more than r²SCAN's do, so it probably exaggerates differences between layers. The slab's free faces can set its gap. The melt's height is fixed by an assumed volume for each oxide, which the added thickness mostly repeats.", "note": "This is one small glass. Its step scatters from glass to glass by 0.6 to 1.2 V, depending on the layer, so only the mean of many is a prediction. A state's shares are as the DFT code divides it among the atoms, and another division would give other shares.", "zero_of_the_shifts": "The blank only adds HfO₂ to HfO₂, which should shift nothing, yet its vacuum step lies 0.26 ± 0.05 V from that of the stack with no layer, for an unknown cause. So the zero of these shifts is unsure by about that much, and those from the blank were mostly more negative than the measured ones.", "threshold_shift_of_all_cells_V": {"mean": -0.555, "standard_error": 0.072, "cells": 128, "mean_from_the_stack_with_no_layer": -0.291}, "r2SCAN": {"vacuum_step_hafnia_less_silica_eV": -0.837, "slab_gap_eV": 4.431, "highest_filled_state_shares": {"O": 0.93, "Si": 0.0, "Hf": 0.02, "Th": 0.04, "Sr": 0.0}, "lowest_empty_state_shares": {"O": 0.4, "Si": 0.0, "Hf": 0.6, "Th": 0.0, "Sr": 0.0}, "threshold_shift_V": -0.218, "largest_force_left_eV_per_angstrom": 0.078, "dopants": {"Sr": {"effective_coordination_number": 3.91, "oxygen_bond_angstrom": 2.426, "share_of_its_oxygens_on_Si": 0.75, "share_of_its_oxygens_on_Hf": 0.25}, "Th": {"effective_coordination_number": 6.0, "oxygen_bond_angstrom": 2.36, "share_of_its_oxygens_on_Si": 0.28, "share_of_its_oxygens_on_Hf": 0.66}}, "Si_O_Si_bridges": 43, "oxygens_on_one_Si": 10, "O_O_bonds": 0}, "structure_from_the_learned_potentials": {"cell_angstrom": [10.5, 10.5, 30.0], "elements": "O Si O O O Si Si Si Si O O Si O O Si O O Si O O O Si O O O O O Si Si Si O O O O O Si O Si O Si O O O Si Si O O O Si Si O O Si O Si O O O O O O Si O O Si O O O O O O Si Hf O O Hf O Hf O Hf O O Hf O Hf O O O O O Hf Hf Hf O O Hf O O O Hf O Hf O Hf O O O O Hf Hf Hf Hf O Hf O O O Hf O O O O O Hf O Hf O O O O Hf O O O O Hf O O O O O Hf O O O O O O Th Sr Sr O Th O Th Th O O O O O Th O Th O O", "tags": "0001011010000111101011011110001101000101110000011001111010000110010101112222112111222211111122212211222211112211122221122121221111122111212222111111111111111111111111", "positions_angstrom": [[9.705, 2.914, 5.568], [5.353, 4.503, 6.978], [2.316, 9.972, 6.092], [6.282, 3.717, 10.838], [0.91, 6.389, 7.908], [10.475, 6.682, 11.156], [5.33, 10.478, 12.004], [0.956, 6.766, 6.309], [2.676, 6.836, 13.443], [6.154, 0.969, 8.174], [7.594, 1.298, 6.006], [10.492, 2.656, 8.718], [0.578, 3.699, 7.622], [7.992, 8.63, 10.662], [5.072, 2.685, 11.113], [1.272, 7.106, 10.286], [2.055, 10.053, 10.622], [9.18, 1.547, 6.344], [5.332, 10.104, 10.399], [6.654, 5.392, 6.599], [1.406, 3.263, 11.795], [2.42, 9.682, 12.171], [1.204, 1.643, 9.096], [10.026, 10.296, 10.415], [4.671, 9.648, 15.93], [5.76, 1.592, 12.104], [0.028, 5.311, 11.987], [7.882, 5.614, 7.604], [3.874, 9.891, 6.629], [2.011, 6.292, 9.094], [10.184, 8.029, 12.03], [6.519, 6.327, 10.314], [5.508, 2.968, 6.461], [2.715, 5.548, 12.483], [10.183, 0.298, 5.995], [0.75, 9.684, 6.558], [4.953, 0.424, 5.926], [7.857, 7.214, 9.878], [9.308, 1.839, 7.943], [2.561, 4.337, 11.445], [9.345, 3.051, 12.694], [3.914, 3.529, 11.767], [0.666, 5.363, 5.486], [6.073, 1.426, 6.608], [3.725, 6.947, 6.791], [9.153, 5.271, 6.76], [5.13, 4.514, 8.599], [2.4, 4.897, 9.899], [10.319, 3.676, 11.646], [10.303, 4.247, 6.301], [4.221, 5.457, 6.334], [9.968, 3.386, 10.063], [0.914, 0.062, 9.569], [8.634, 7.519, 14.942], [6.343, 4.804, 9.674], [3.804, 10.355, 8.193], [10.037, 1.276, 17.886], [2.442, 7.147, 5.855], [4.506, 8.368, 6.554], [0.769, 9.697, 8.191], [0.193, 8.203, 6.092], [9.268, 9.332, 11.494], [9.006, 10.011, 12.902], [7.91, 7.113, 8.255], [4.909, 0.551, 9.143], [2.701, 8.107, 12.415], [7.689, 4.542, 8.826], [4.431, 1.938, 9.832], [3.37, 6.848, 8.388], [3.789, 10.498, 12.553], [9.195, 6.408, 10.238], [9.566, 1.437, 16.356], [0.772, 6.656, 24.076], [0.763, 2.654, 22.508], [0.771, 5.179, 22.692], [4.27, 1.402, 24.088], [9.668, 1.274, 20.436], [2.687, 10.339, 19.081], [2.521, 5.505, 24.508], [0.686, 2.558, 20.401], [2.311, 3.033, 15.322], [5.994, 6.468, 20.441], [6.019, 4.065, 22.982], [6.022, 0.254, 24.514], [0.768, 1.399, 24.088], [7.768, 10.432, 22.694], [4.115, 8.932, 18.597], [2.465, 0.89, 17.426], [0.738, 3.88, 18.855], [0.808, 6.489, 18.846], [8.312, 7.487, 16.943], [4.107, 2.486, 20.385], [7.77, 6.655, 24.078], [4.266, 7.902, 22.5], [0.77, 10.434, 22.686], [9.598, 5.228, 19.079], [2.518, 2.696, 24.462], [7.765, 2.655, 22.502], [9.713, 2.991, 15.86], [0.77, 7.821, 20.391], [6.022, 7.945, 24.456], [7.769, 1.403, 24.086], [4.271, 10.43, 22.699], [2.52, 4.063, 22.986], [9.541, 3.853, 20.854], [2.312, 1.358, 20.373], [2.504, 3.871, 20.841], [2.093, 8.901, 15.894], [6.019, 9.317, 22.984], [9.519, 9.32, 22.972], [9.367, 10.197, 18.92], [3.774, 3.479, 16.644], [1.324, 6.691, 14.371], [4.27, 6.65, 24.083], [2.513, 7.948, 24.453], [9.512, 2.699, 24.464], [7.765, 7.905, 22.493], [2.384, 5.235, 19.162], [7.48, 0.971, 19.111], [9.521, 5.51, 24.506], [4.269, 5.179, 22.693], [5.174, 4.82, 16.522], [9.52, 7.95, 24.443], [4.318, 7.752, 20.365], [4.266, 2.651, 22.503], [2.518, 9.316, 22.978], [9.609, 5.74, 16.964], [8.013, 3.806, 18.813], [4.616, 0.948, 19.267], [9.394, 9.094, 20.771], [7.657, 7.767, 20.372], [9.521, 0.255, 24.504], [6.02, 5.503, 24.506], [9.501, 6.601, 20.577], [0.827, 9.424, 19.084], [7.939, 2.476, 20.312], [2.515, 0.253, 24.507], [2.53, 6.619, 20.655], [7.769, 5.182, 22.691], [0.772, 7.904, 22.49], [6.017, 2.696, 24.457], [9.518, 4.067, 22.987], [5.994, 8.974, 20.879], [4.092, 6.376, 18.686], [5.992, 3.388, 20.637], [2.374, 5.163, 16.973], [4.85, 1.817, 16.347], [0.085, 0.585, 15.385], [3.896, 7.557, 16.574], [7.899, 1.488, 13.632], [6.407, 7.657, 13.996], [9.62, 8.987, 16.986], [10.441, 8.897, 14.726], [1.448, 10.162, 13.349], [6.044, 5.044, 18.622], [2.761, 0.499, 15.347], [7.997, 0.908, 16.154], [7.878, 6.405, 18.694], [7.709, 8.92, 18.618], [6.288, 7.497, 16.57], [2.651, 9.11, 20.86], [0.601, 4.653, 15.606], [3.916, 3.658, 18.707], [6.008, 0.195, 17.505], [4.014, 6.928, 14.357], [6.285, 9.705, 12.959]]}, "structure_after_r2SCAN": {"cell_angstrom": [10.5, 10.5, 30.0], "elements": "O Si O O O Si Si Si Si O O Si O O Si O O Si O O O Si O O O O O Si Si Si O O O O O Si O Si O Si O O O Si Si O O O Si Si O O Si O Si O O O O O O Si O O Si O O O O O O Si Hf O O Hf O Hf O Hf O O Hf O Hf O O O O O Hf Hf Hf O O Hf O O O Hf O Hf O Hf O O O O Hf Hf Hf Hf O Hf O O O Hf O O O O O Hf O Hf O O O O Hf O O O O Hf O O O O O Hf O O O O O O Th Sr Sr O Th O Th Th O O O O O Th O Th O O", "tags": "0001011010000111101011011110001101000101110000011001111010000110010101112222112111222211111122212211222211112211122221122121221111122111212222111111111111111111111111", "positions_angstrom": [[9.705, 2.914, 5.568], [5.353, 4.503, 6.978], [2.316, 9.972, 6.092], [6.233, 3.737, 10.856], [0.91, 6.389, 7.908], [10.45, 6.754, 11.134], [5.286, 10.463, 11.995], [0.956, 6.766, 6.309], [2.598, 6.959, 13.33], [6.154, 0.969, 8.174], [7.594, 1.298, 6.006], [10.492, 2.656, 8.718], [0.578, 3.699, 7.622], [7.946, 8.681, 10.581], [5.034, 2.683, 11.115], [1.251, 7.129, 10.254], [2.066, 10.087, 10.534], [9.18, 1.547, 6.344], [5.314, 10.096, 10.389], [6.654, 5.392, 6.599], [1.361, 3.318, 11.818], [2.371, 9.782, 12.094], [1.204, 1.643, 9.096], [9.989, 10.354, 10.34], [4.415, 10.082, 15.76], [5.737, 1.577, 12.085], [0.031, 5.393, 11.981], [7.882, 5.614, 7.604], [3.874, 9.891, 6.629], [2.011, 6.292, 9.094], [10.136, 8.129, 11.951], [6.498, 6.334, 10.306], [5.508, 2.968, 6.461], [2.718, 5.623, 12.435], [10.183, 0.298, 5.995], [0.75, 9.684, 6.558], [4.953, 0.424, 5.926], [7.825, 7.235, 9.867], [9.308, 1.839, 7.943], [2.538, 4.365, 11.455], [9.221, 3.204, 12.59], [3.87, 3.513, 11.793], [0.666, 5.363, 5.486], [6.073, 1.426, 6.608], [3.725, 6.947, 6.791], [9.153, 5.271, 6.76], [5.13, 4.514, 8.599], [2.39, 4.899, 9.897], [10.29, 3.766, 11.614], [10.303, 4.247, 6.301], [4.221, 5.457, 6.334], [9.99, 3.45, 10.026], [0.896, 0.081, 9.541], [8.508, 7.738, 14.77], [6.337, 4.804, 9.677], [3.804, 10.355, 8.193], [9.904, 1.634, 17.68], [2.442, 7.147, 5.855], [4.506, 8.368, 6.554], [0.769, 9.697, 8.191], [0.193, 8.203, 6.092], [9.202, 9.407, 11.407], [8.904, 10.139, 12.773], [7.91, 7.113, 8.255], [4.909, 0.551, 9.143], [2.634, 8.206, 12.288], [7.689, 4.542, 8.826], [4.418, 1.943, 9.819], [3.37, 6.848, 8.388], [3.735, 10.591, 12.496], [9.151, 6.43, 10.261], [9.398, 1.753, 16.16], [0.541, 7.073, 23.84], [0.533, 3.071, 22.272], [0.541, 5.596, 22.456], [4.039, 1.819, 23.853], [9.452, 1.689, 20.207], [2.463, 10.742, 18.848], [2.291, 5.923, 24.273], [0.462, 2.97, 20.162], [2.126, 3.386, 15.129], [5.775, 6.886, 20.251], [5.789, 4.483, 22.746], [5.791, 0.671, 24.279], [0.538, 1.816, 23.852], [7.537, 10.85, 22.458], [3.899, 9.334, 18.379], [2.245, 1.303, 17.207], [0.517, 4.282, 18.601], [0.601, 6.888, 18.623], [8.089, 7.841, 16.743], [3.875, 2.872, 20.157], [7.54, 7.072, 23.843], [4.036, 8.32, 22.265], [0.539, 10.851, 22.451], [9.383, 5.634, 18.875], [2.288, 3.113, 24.227], [7.534, 3.073, 22.267], [9.465, 3.293, 15.636], [0.56, 8.222, 20.157], [5.792, 8.362, 24.22], [7.539, 1.821, 23.851], [4.04, 10.848, 22.464], [2.289, 4.481, 22.751], [9.331, 4.269, 20.629], [2.078, 1.768, 20.127], [2.276, 4.282, 20.602], [1.903, 9.259, 15.713], [5.789, 9.734, 22.748], [9.288, 9.737, 22.737], [9.137, 10.598, 18.706], [3.616, 3.881, 16.422], [1.223, 6.905, 14.209], [4.04, 7.067, 23.848], [2.283, 8.365, 24.218], [9.282, 3.117, 24.229], [7.535, 8.322, 22.258], [2.177, 5.638, 18.932], [7.276, 1.368, 18.901], [9.29, 5.928, 24.27], [4.039, 5.596, 22.457], [5.076, 5.158, 16.347], [9.29, 8.368, 24.208], [4.097, 8.164, 20.142], [4.036, 3.069, 22.268], [2.288, 9.734, 22.743], [9.38, 6.086, 16.789], [7.808, 4.192, 18.604], [4.398, 1.338, 19.065], [9.151, 9.522, 20.54], [7.43, 8.189, 20.148], [9.291, 0.673, 24.268], [5.79, 5.921, 24.271], [9.294, 7.028, 20.358], [0.608, 9.824, 18.869], [7.725, 2.87, 20.095], [2.285, 0.671, 24.272], [2.313, 7.028, 20.429], [7.539, 5.6, 22.455], [0.542, 8.322, 22.254], [5.786, 3.114, 24.222], [9.288, 4.485, 22.752], [5.77, 9.403, 20.644], [3.897, 6.773, 18.476], [5.764, 3.792, 20.401], [2.208, 5.532, 16.773], [4.653, 2.213, 16.126], [-0.122, 0.898, 15.147], [3.727, 7.976, 16.368], [7.847, 1.624, 13.543], [6.337, 7.471, 13.787], [9.434, 9.299, 16.782], [10.32, 9.13, 14.611], [1.34, 10.339, 13.175], [5.837, 5.422, 18.473], [2.571, 0.899, 15.13], [7.836, 1.18, 16.034], [7.654, 6.804, 18.506], [7.477, 9.324, 18.375], [6.087, 7.89, 16.317], [2.434, 9.526, 20.63], [0.395, 4.95, 15.49], [3.721, 4.039, 18.48], [5.8, 0.565, 17.306], [3.918, 7.092, 14.25], [6.182, 9.609, 12.93]]}, "run_times": ["melt and quench of 2 cells with the learned potential PET-MAD, 64 runs (166 atoms): 2,112 to 5,669 s each on 4 vCPUs (AMD EPYC, Intel Xeon).", "r²SCAN relaxation, 128 runs (166 atoms): 172 to 1,540 s each on 16 vCPUs (AMD EPYC, Intel Xeon).", "HSE06 single point, 4 runs (166 atoms): 456 to 964 s each on 16 vCPUs (AMD EPYC, Intel Xeon)."]}